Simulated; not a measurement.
{"formula": "Ba4SrMg", "space_group": "P4/mmm", "property": "magnetic ground state among collinear orders", "method": {"name": "r²SCAN", "program": "dft", "known_error": "On metals with no moment on V to Ni or in an f shell in our tests, it told rightly whether a magnet has a net moment or is an antiferromagnet in 4 of 7, gave moments to 7 of 18 that have no magnetic order, and made weak magnets' moments several times too large. Its competing phases and elements may have used any of our builds. Put on one zero, their energies agreed within 0.13 meV per atom in nine of ten, but about one magnetic run in fifty ended in another state."}, "notes": ["The moments are spins alone, and a site's is that within a sphere whose radius is about 0.4 of its atom's shortest bond.", "A label such as Ba1 counts that element's sites, in the structure's order."], "caution": "Some of these results are doubtful; see the notes after them.", "values": {"magnetic_order": "ferromagnetic", "kind_of_order_is_decided_in_this_method": true, "net_moment_μB_per_formula_unit": 0.34, "magnetisation_T": 0.011, "site_moments_μB": {"Ba1": 0.04, "Ba2": -0.03, "Mg": 0.14}, "spin_polarisation_at_fermi_level_percent": -24, "list_of_orders": [{"order": "parallel spins", "energy_meV_per_magnetic_atom": 0}, {"order": "no moments", "energy_meV_per_magnetic_atom": 114}]}, "structure": {"cell": {"a": 4.354, "c": 18.267}, "sites": [["Ba", "2g", 0, 0, 0.3824], ["Ba", "2h", 0.5, 0.5, 0.1843], ["Sr", "1a", 0, 0, 0], ["Mg", "1d", 0.5, 0.5, 0.5]], "relaxed_in": "r²SCAN", "starting_structure": "a calculated one from the Alexandria database"}, "ground_state": {"method": "r²SCAN", "program": "dft", "energy_above_hull_meV_per_atom": 26}, "notes_on_the_results": {"notes": ["By their coarse meshes of k-points, the list's energies can be several meV off.", "The polarisation is averaged over about 0.1 eV, and is negative since it favours the minority spin.", "DFT often gives a metal weak moments that the real one lacks, so this one's may not be real.", "This is the lowest state found from five collinear starts. The list's distances and energies, per Mg, are from rougher runs with fewer k-points, on the structure relaxed from parallel spins. With the two compared states relaxed and with the full k-points, the best other state lies 105 meV per Mg higher."]}}